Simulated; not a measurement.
{"formula": "BaNb2O6", "space_group": "Pmma", "property": "surface energy and band edges", "of": {"face": "(0 1 0)", "terminations": ["BaO2, with Nb2O4 at 1.96 Å beneath it as cut", "Nb2O4, with BaO2 at 1.96 Å beneath it as cut"]}, "method": {"name": "r²SCAN on a slab", "program": "dft"}, "notes": ["The cut breaks 9.3 Ba–O (2.80 to 2.87 Å) and 6.2 Nb–O (1.96 Å) bonds per nm², for the two new faces together.", "The slab's two sides differ, so its energy and stress are their means, and any pair of numbers is in the order of the terminations.", "The slab is bare and stoichiometric. A learned potential (PET-OMat) chose its cut.", "The remaining notes are on the crystal's structure and ground state.", "A real form can lie above another if it is made at high pressure or temperature. DFT can also misrank two forms, as r²SCAN puts rutile above anatase, and hcp Co above bcc.", "The gap in r²SCAN is typically 20 to 30% too narrow, by our tests."], "caution": "Some of these results are doubtful; see the notes after them.", "structure": {"cell": {"a": 10.503, "b": 3.924, "c": 6.163}, "sites": [["Ba", "2e", 0.25, 0, 0.1831], ["Nb", "4j", 0.0774, 0.5, 0.7147], ["O", "2b", 0, 0.5, 0], ["O", "2f", 0.25, 0.5, 0.8437], ["O", "4i", 0.0845, 0, 0.7205], ["O", "4j", 0.1077, 0.5, 0.3969]], "relaxed_in": "r²SCAN", "starting_structure": "a calculated one from the Materials Project", "slab": {"atoms": 90, "thickness_A": 19.6, "surface_cell": {"a": 6.16, "b": 10.5, "gamma": 90.0}}}, "values": {"mean_surface_energy_J_per_m2": null, "ionisation_energy_eV": null, "electron_affinity_eV": null}, "ground_state": {"method": "r²SCAN", "program": "dft", "energy_above_hull_meV_per_atom": 36, "magnetic_order": "none"}, "notes_on_the_results": {"notes": ["As cut, the slab has an electric field inside, from a polar cut or from charge that passes between its sides, and it wasn't relaxed. Another termination of this face needn't have one. Such a field tilts a slab's levels, and makes its energy depend on its thickness. So its figures are unreliable, and none is given as a value.", "The remaining notes are on the crystal's structure and ground state.", "The crystal lies 36 meV per atom above another structure of this formula, a measured one (COD 1534920) in space group P2_1/c."], "on_the_method": {"known_error": "None applies, since it gives no value."}}, "run_times": {"this_property": ["The learned potential PET-OMat, first guess at the structure, which DFT may not use (18 atoms): 7 s on 4 vCPUs (Intel Xeon).", "The learned potential PET-OMat, screening and relaxations of candidate slabs, 4 runs (at most 128 atoms): from 3.0 min (1 face) to 16 min (12 faces) on 16 vCPUs (AMD EPYC), summing to 31 min.", "r²SCAN relaxation in a fixed cell, 8 runs (cell with vacuum): from 23 s (36 atoms, 10 k-points, 9 steps) to 95 s (72 atoms, 9 k-points, 13 steps) on 16 vCPUs (AMD EPYC), summing to 7.1 min.", "r²SCAN single point, 16 runs: from 17 s (36 atoms, 12 k-points, cell with vacuum) to 5.2 min (90 atoms, 56 k-points, cell with vacuum) on 16 vCPUs (AMD EPYC), summing to 19 min.", "r²SCAN single point, 9 runs: from 8 s (18 atoms, 56 k-points) to 30 s (36 atoms, 8 k-points, cell with vacuum) on 4 vCPUs (AMD EPYC), summing to 2.9 min.", "r²SCAN single point with band energies, 4 runs (cell with vacuum): from 34 s (54 atoms, 12 k-points, bands at 21 k-points) to 2.5 min (72 atoms, 12 k-points, bands at 20 k-points) on 16 vCPUs, summing to 5.3 min.", "r²SCAN single point with band energies, 2 runs (18 atoms, bands at 1 k-point): 5 s (30 k-points) and 8 s (48 k-points) on 4 vCPUs (AMD EPYC).", "HSE06 single point with band energies (18 atoms, 48 k-points, bands at 1 k-point): 17 s on 16 vCPUs (AMD EPYC).", "HSE06 single point, 4 runs (cell with vacuum): from 5.5 min (36 atoms, 4 k-points) to 74 min (72 atoms, 4 k-points) on 16 vCPUs (AMD EPYC), summing to 94 min.", "Together these used 42 vCPU-hours.", "These runs were for 7 cuts of its faces together."]}}